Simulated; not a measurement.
{"formula": "Zn2TiO4", "space_group": "C2", "property": "Bader charges", "method": {"name": "r²SCAN, with Bader's analysis of the density", "program": "our DFT code", "known_error": "In our tests on over 100 crystals, our DFT code's and VASP's mean charges of an element differed by 0.01 e in the median, and by about 0.3 e at most, in perchlorates, where our DFT code's match a calculation with all the electrons."}, "notes": ["A Bader charge is not an oxidation state: in a salt it's usually smaller, and in an alloy it also counts how the atoms share the space.", "Our own script averages the atoms' charges, and gives any maximum of the density on a bond between two like atoms of a non-metal or metalloid to those atoms.", "The remaining notes are on the crystal's structure and ground state.", "The gap in r²SCAN is typically 20 to 30% too narrow, by our tests."], "structure": {"cell": {"a": 16.764, "b": 11.994, "c": 6.003, "beta": 90.19}, "sites": [["Zn", "2a", 0, -0.0003, 0], ["Zn", "2b", 0, 0.5, 0.5], ["Zn", "4c", 0.0623, 0.7509, 0.7457], ["Zn", "4c", 0.0632, 0.2517, 0.7439], ["Zn", "4c", 0.1249, 0.8784, 0.2495], ["Zn", "4c", 0.1252, 0.3782, 0.2589], ["Zn", "4c", 0.1862, 0.0052, 0.7608], ["Zn", "4c", 0.188, 0.5044, 0.7558], ["Zn", "4c", 0.249, 0.2563, 0.5037], ["Ti", "2a", 0, 0.4963, 0], ["Ti", "2b", 0, 0.997, 0.5], ["Ti", "4c", 0.1244, 0.1293, 0.2484], ["Ti", "4c", 0.1256, 0.627, 0.2628], ["Ti", "4c", 0.2479, 0.7591, 0.9955], ["O", "4c", 0.0001, 0.3901, 0.7641], ["O", "4c", 0.0007, 0.8903, 0.7329], ["O", "4c", 0.0082, 0.1207, 0.2639], ["O", "4c", 0.0086, 0.6203, 0.235], ["O", "4c", 0.1165, 0.5096, 0.0162], ["O", "4c", 0.118, 0.0125, 0.4898], ["O", "4c", 0.1218, 0.0086, 0.0316], ["O", "4c", 0.1253, 0.5113, 0.4774], ["O", "4c", 0.1263, 0.7468, 0.47], ["O", "4c", 0.1273, 0.2474, 0.4739], ["O", "4c", 0.1321, 0.2433, 0.0145], ["O", "4c", 0.1329, 0.7451, 0.0096], ["O", "4c", 0.2418, 0.1363, 0.2401], ["O", "4c", 0.2412, 0.6349, 0.2302], ["O", "4c", 0.2496, 0.3651, 0.768], ["O", "4c", 0.2498, 0.8666, 0.7644]], "relaxed_in": "r²SCAN", "starting_structure": "a calculated one from the Materials Project"}, "values": {"mean_charges_e": {"Zn": 1.36, "Ti": 2.34, "O": -1.27}, "mean_basin_volumes_Å3": {"Zn": 9.7, "Ti": 6.8, "O": 12.3}}, "ground_state": {"method": "r²SCAN", "program": "our DFT code", "energy_above_hull_meV_per_atom": 17, "magnetic_order": "none"}, "run_times": {"this_property": ["Our DFT code, r²SCAN single point with Bader charges (56 atoms, 72 k-points): 71 s on 16 vCPUs (Intel Xeon)."]}}